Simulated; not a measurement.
{"formula": "Sr4GeP4", "space_group": "P-43n", "property": "band gap", "method": {"name": "HSE06, without phonons or spin–orbit coupling, but for the values that name the coupling", "program": "dft", "known_error": "In our tests on 150 semiconductors to which it gave 1 to 4 eV, HSE06 missed the measured gap by 0.3 eV on average, and was up to about 1 eV too narrow in ionic ones."}, "structure": {"cell": {"a": 12.484}, "sites": [["Sr", "8e", 0.145, 0.145, 0.145], ["Sr", "24i", 0.096, 0.3553, 0.8674], ["Ge", "2a", 0, 0, 0], ["Ge", "6c", 0.25, 0.5, 0], ["P", "8e", 0.3915, 0.3915, 0.3915], ["P", "24i", 0.1067, 0.3524, 0.6173]], "relaxed_in": "r²SCAN+rVV10", "starting_structure": "a calculated one from the Materials Project"}, "values": {"band_gap_eV": 1.75, "gap_type": "direct", "valence_top_at": "Γ", "conduction_bottom_at": "Γ", "least_direct_gap_eV": 1.75, "band_gap_with_spin_orbit_eV": 1.73}, "ground_state": {"method": "r²SCAN+rVV10", "program": "dft", "energy_above_hull_meV_per_atom": 0, "band_gap_eV": 1.31, "magnetic_order": "none"}, "notes_on_the_results": {"notes": ["The gap with spin–orbit coupling is HSE06's, less the 0.02 eV that the coupling takes from the gap in r²SCAN on this structure."]}, "run_times": {"this_property": ["HSE06 single point (72 atoms, 4 k-points): 35 s on 32 vCPUs (AMD EPYC).", "r²SCAN single point, 2 runs (72 atoms): 22 s (2×2×2 k-mesh) and 35 s (3×3×3 k-mesh) on 16 vCPUs (AMD EPYC).", "r²SCAN single point with band energies, 2 runs (72 atoms, 2×2×2 k-mesh): 34 s (bands at 2 k-points) and 37 s (bands at 6 k-points) on 16 vCPUs (AMD EPYC).", "r²SCAN+SOC single point with band energies (72 atoms, 2×2×2 k-mesh, with a search for the band edges over many further k-points): 14 min on 16 vCPUs (AMD EPYC).", "Together these used 4.6 vCPU-hours.", "Of these, the runs added for a study of the band edges with spin–orbit coupling (methods run: r²SCAN, r²SCAN+SOC) used 4.3 vCPU-hours.", "A calculation may also rest on runs that weren't added for it."]}}